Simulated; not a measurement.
{"formula": "NiPdSn4", "space_group": "P4/mmm", "property": "Mössbauer parameters", "of": {"nucleus": "119Sn"}, "method": {"name": "r²SCAN", "program": "dft", "known_error": "In our tests its isomer shifts missed 27 measured ones by 0.12 mm/s on average, and its splittings were typically a quarter off, and too large for tin(II)."}, "notes": ["The parameters are for atoms at rest. Velocities are for the γ ray of 23.87 keV. The splitting has the sign of eQVzz, for the excited level's tabulated quadrupole moment Q of −132 mb (Stone, IAEA, INDC(NDS)-0833, 2021).", "The isomer shift is against CaSnO₃ or SnO₂, from the density at the nucleus by a straight line that is fitted to the measured shifts of 27 sites. How well it ranks similar crystals hasn't been tested.", "Spin–orbit coupling is left out, which can move the gradients at and beside Sn. In our tests it moved some heavy elements' by next to nothing, and Bi's in Bi₂Se₃ by over half.", "Where the asymmetry is near 1, the signs and Vzz's axis say little.", "The remaining notes are on the crystal's structure and ground state.", "r²SCAN puts grey tin, the reference for Sn, about 0.1 eV per atom too far below white tin, the metal (against the real difference in Mehl et al., arXiv:2010.07168). So a metal's formation energy can be about 0.1 eV too high for each Sn atom, as our fit to measured intermetallics also finds, with a wide scatter. That changes its energy above the hull only where elemental Sn is a competing phase."], "structure": {"cell": {"a": 4.48, "c": 6.397}, "sites": [["Ni", "1a", 0, 0, 0], ["Pd", "1d", 0.5, 0.5, 0.5], ["Sn", "4i", 0, 0.5, 0.2414]], "relaxed_in": "r²SCAN", "starting_structure": "a calculated one from the Alexandria database"}, "values": {"sites": {"Sn": {"isomer_shift_mm_per_s": 2.1, "quadrupole_splitting_mm_per_s": 0.14, "Vzz_1e21_V_per_m2": -1.51, "asymmetry": 0.93, "Vzz_axis": "at right angles to c"}}}, "ground_state": {"method": "r²SCAN", "program": "dft", "energy_above_hull_meV_per_atom": 14, "magnetic_order": "none"}, "notes_on_the_results": {"notes": ["By Löwdin's projections, Sn's valence shell holds 1.47 s and 2.60 p electrons, of which the p orbital along the axis of Vzz holds 0.88 electrons, and the two across it 0.86 each on average. These counts move charge from anions to cations, so they compare only between sites with like neighbours, and to about 0.03 electron. In our tests an imbalance of under 0.2 electron followed the gradient poorly. In a few test crystals an s electron was worth about +3.6 mm/s of shift, and a p electron −0.4."]}, "run_times": {"this_property": ["r²SCAN single point with electric field gradients (6 atoms, 2,916 k-points): 12 s on 16 vCPUs (AMD EPYC).", "r²SCAN single point with electric field gradients (6 atoms, 1,372 k-points): 25 s on 4 vCPUs (AMD EPYC).", "r²SCAN single point (6 atoms, 640 k-points): 17 s on 4 vCPUs (AMD EPYC).", "Together these used 6.0 vCPU-minutes."]}}